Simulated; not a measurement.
{"molecule": "GeH3(OtBu)", "what": "The cross section and rate for the ionisation of (tert-butoxy)germane by electrons, with its polarisability, in the gas", "formula": "C4H12GeO", "ligands": {"OtBu": "tert-butoxo"}, "about": "Each species is calculated as one molecule in vacuum, in its lowest form found. Molecules are chosen to fill series, and some have never been made.", "series": ["The ions of Ge(OtBu)X3, in the gas", "The ions of GeH3X, in the gas"], "method": {"structure": "The lowest form found of the neutral, a singlet, from starts that the learned potential OrbMol-v2 proposed. It was relaxed in ωB97X-D3(BJ), in PySCF.", "cross_section": "The binary-encounter-Bethe (BEB) model of Kim and Rudd (Phys. Rev. A 50, 3954), a formula with no fitted constant, on the binding and kinetic energies of Hartree–Fock orbitals from PySCF 2.15.1. Those are in def2-TZVP. The level with the largest share (93%) of the orbital that ωB97X-D3(BJ)'s ion lacks is moved to ωB97M-V's vertical ionisation energy, as is any that lies above that, and the others keep Hartree–Fock's energies, which are often too deep. The rates depend strongly on those levels, so they're rougher than the peak. It's the total over all the ions that a collision gives, but leaves out excitation followed by autoionisation. Orbitals of like energies are listed together. Atoms beyond Ne have that basis uncontracted, and SBKJC core potentials, after Huo and Kim (Chem. Phys. Lett. 319, 576). Ionisation from those cores is left out.", "on_G₀W₀'s_levels": "The same sum, on ωB97X-D3(BJ)'s orbitals in that basis, with their binding energies from PySCF's G₀W₀ (density-fitted, by analytic continuation), and with no level moved. Each estimates a band of the photoelectron spectrum, without spin–orbit coupling, though beyond about 20 eV a real band often breaks up into satellites. Levels that DFT puts deeper than 40 eV only keep DFT's energies, and are marked so. A level's make-up is Löwdin's, in the free atoms' orbitals.", "dipole_and_polarisability": "ωB97M-V without its VV10 term, in PySCF, with all electrons in x2c-TZVPPall and diffuse functions. The polarisability is the electronic part alone, from the dipole in small static fields."}, "checks_against_measurements": ["On 13 measured peak cross sections of main-group molecules (etchants, CO2 and halides of Si, Ga, Ge and Sn), BEB on Hartree–Fock's levels is off by a mean of 1.54 Å² (20.6%), and it misses the limits that were set beforehand (20% in values, 50% in their differences, and 85% of those with the right sign). Its mean signed error is -9.8%, and its largest is 3.71 Å². Its differences between related molecules are 38% off, and 10 of the 11 that are clearly not zero have the right sign. On those 13, BEB on G₀W₀'s levels is off by 22.7%, and misses the limits too. On 7 more (alcohols, oxides of nitrogen and C2H2), which are too few to judge, the two are off by 12.5% and 20.6%, or 16.1% and 19.5% with a rough value for SiMe4.", "The rates, and the cross sections away from the peak, aren't checked.", "On 240 measured photoelectron bands up to 20 eV, of 50 small closed-shell molecules with no metal (matched in order), G₀W₀ is off by a mean of 0.24 eV (1.6%) and at most 1.0 eV, which passes the limit of 3% that was set beforehand. On 58 measured first bands of closed shells, many with heavy atoms, G₀W₀ is off by a mean of 0.15 eV (1.3%) and at most 0.5 eV, which passes the limit of 3% that was set beforehand. Radicals' aren't checked.", "On 16 measured polarisabilities (of hydrides, halides, three metallocenes and OsO4), ωB97M-V is off by a mean of 0.31 Å³ (3.6%), which passes the limit of 6% that was set beforehand, as do its trends. It had no case like this one, so this counts as unchecked."], "vertical_ionisation_energy_eV": {"ωB97M-V": 9.63, "PBE0-D3(BJ)": 9.4, "r²SCAN-D4": 9.25, "B2GP-PLYP-D3(BJ)": 9.75, "CCSD(T)": 9.78}, "Hartree–Fock_orbitals_[binding_eV,kinetic_eV,electrons]": [[11.3, 46.3, 2, "moved to the ionisation energy"], [11.7, 43.8, 2], [12.9, 21.9, 4], [13.7, 35.2, 4], [14.0, 28.5, 2], [14.1, 35.5, 2], [15.1, 28.9, 4], [16.7, 27.7, 2], [17.0, 31.0, 4], [19.2, 27.8, 2], [21.3, 31.3, 2], [25.4, 34.7, 4], [28.8, 40.6, 2], [36.0, 66.3, 2], [305.6, 435.9, 8], [558.7, 794.4, 2]], "BEB_cross_section_Å²": {"10 eV": 0.0412, "12 eV": 0.297, "15 eV": 1.48, "20 eV": 4.99, "30 eV": 10.4, "50 eV": 15.0, "70 eV": 16.0, "100 eV": 15.7, "200 eV": 12.5, "500 eV": 7.31, "1000 eV": 4.42}, "its_peak": {"eV": 76, "Å²": 16.1}, "BEB_rate_coefficient_for_Maxwellian_electrons_m³_per_s": {"kT = 2 eV": {"value": 2.4e-16, "with_the_methods'_highest_and_lowest_ionisation_energies": [2.3e-16, 2.8e-16]}, "kT = 3 eV": {"value": 2.3e-15, "with_the_methods'_highest_and_lowest_ionisation_energies": [2.3e-15, 2.5e-15]}, "kT = 5 eV": {"value": 1.7e-14, "with_the_methods'_highest_and_lowest_ionisation_energies": [1.7e-14, 1.8e-14]}, "kT = 10 eV": {"value": 1e-13, "with_the_methods'_highest_and_lowest_ionisation_energies": [1e-13, 1e-13]}}, "on_G₀W₀'s_levels": {"G₀W₀_levels_[binding_eV,kinetic_eV,electrons,make-up]": [[10.0, 52.8, 2, "61% O 2p"], [10.6, 49.2, 2, "46% O 2p, 29% C 2p"], [12.3, 24.5, 4, "42% H 1s, 30% C 2p"], [12.7, 33.9, 2, "40% C 2p, 33% H 1s"], [12.8, 30.5, 2, "37% H 1s, 34% C 2p"], [13.2, 28.9, 2, "56% C 2p, 41% H 1s"], [13.3, 35.3, 2, "39% C 2p, 31% H 1s"], [14.2, 28.3, 4, "52% C 2p, 32% H 1s"], [15.5, 28.9, 4, "60% C 2p, 24% H 1s"], [15.9, 31.2, 2, "49% C 2p, 22% H 1s"], [17.6, 32.2, 2, "31% H 1s, 25% C 2p"], [19.4, 27.5, 2, "29% Ge 4s, 27% H 1s"], [22.5, 35.4, 4, "47% C 2s, 32% H 1s"], [24.9, 42.1, 2, "52% C 2s"], [30.3, 65.4, 2, "60% O 2s"], [279.7, 435.5, 8, "99% C 1s", "DFT's"], [522.3, 793.8, 2, "100% O 1s", "DFT's"]], "BEB_cross_section_Å²": {"12 eV": 0.309, "15 eV": 2.01, "20 eV": 6.12, "30 eV": 12.1, "50 eV": 16.9, "70 eV": 17.8, "100 eV": 17.3, "200 eV": 13.6, "500 eV": 7.94, "1000 eV": 4.8}, "its_peak": {"eV": 73, "Å²": 17.8}, "BEB_rate_coefficient_for_Maxwellian_electrons_m³_per_s": {"kT = 2 eV": 2.9e-16, "kT = 3 eV": 2.8e-15, "kT = 5 eV": 2.1e-14, "kT = 10 eV": 1.2e-13}, "agreement": "Its first level, at 10.02 eV, is 4% above ωB97M-V's vertical ionisation energy. Its peak is 11% above that on Hartree–Fock's levels, and its rate at kT = 3 eV is 23% above theirs."}, "in_ωB97M-V": {"dipole_moment_D": 1.17, "mean_polarisability_Å³": 12.8}, "atoms_in_ωB97X-D3(BJ)_Å": "Ge 0.000 0.000 0.000; H 1.193 -0.451 0.865; H -0.027 1.538 -0.072; H 0.070 -0.613 -1.403; C -1.547 0.832 2.629; C -1.882 -0.545 2.049; C -1.138 -1.648 2.808; C -3.391 -0.788 2.099; O -1.533 -0.611 0.657; H -1.892 0.909 3.672; H -2.034 1.626 2.042; H -0.459 1.015 2.629; H -1.436 -1.665 3.869; H -0.049 -1.493 2.764; H -1.366 -2.629 2.365; H -3.920 -0.002 1.539; H -3.630 -1.759 1.640; H -3.756 -0.789 3.138", "run_times": ["ωB97X-D3(BJ) relaxations of a neutral species, with its vibrations, and its single points in four functionals and with spin–orbit coupling, and its ions at that structure, its Hartree–Fock orbitals and its dipole in small fields, in PySCF (18 atoms): 407 s on 8 vCPUs (AMD EPYC).", "ωB97X-D3(BJ) single points of a neutral and its cation, with the neutral's Hartree–Fock orbitals and G0W0 levels, in PySCF (18 atoms): 117 s on 4 vCPUs (Intel Xeon)."]}